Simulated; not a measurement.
{"formula": "Fe4CoPtSi2", "space_group": "P-4m2", "property": "Bader charges", "method": {"name": "r²SCAN, with Bader's analysis of the density", "program": "our DFT code", "known_error": "In our tests on over 100 crystals, our DFT code's and VASP's mean charges of an element differed by 0.01 e in the median, and by about 0.3 e at most, in perchlorates, where our DFT code's match a calculation with all the electrons."}, "notes": ["Sites are numbered by element in the order of the structure's list, and are given only where an element's atoms differ by 0.05 e or more.", "A Bader charge is not an oxidation state: in a salt it's usually smaller, and in an alloy it also counts how the atoms share the space.", "Our own script averages the atoms' charges, and gives any maximum of the density on a bond between two like atoms of a non-metal or metalloid to those atoms.", "Electrons between the atoms, as in an electride, count as an atom's unless the density has a maximum there.", "The values leave out spin–orbit coupling.", "The remaining notes are on the crystal's structure and ground state.", "r²SCAN puts the magnetic metals Cr, Fe and Co too low in energy beside many of their compounds, so one that has been made can seem unstable, most of all where that element is among its competing phases.", "r²SCAN can give a metal moments that are too large, or that the real one lacks, and can choose the wrong order."], "structure": {"cell": {"a": 4.036, "c": 5.763}, "sites": [["Fe", "1a", 0, 0, 0], ["Fe", "1c", 0.5, 0.5, 0.5], ["Fe", "2g", 0, 0.5, 0.2309], ["Co", "1b", 0.5, 0.5, 0], ["Pt", "1d", 0, 0, 0.5], ["Si", "2g", 0, 0.5, 0.762]], "relaxed_in": "r²SCAN", "starting_structure": "a calculated one from the Open Quantum Materials Database"}, "values": {"mean_charges_e": {"Fe": 0.26, "Co": -0.28, "Pt": -1.38, "Si": 0.3}, "charges_of_unlike_sites_e": {"Fe1": -0.04, "Fe2": 0.13, "Fe3": 0.48}, "mean_basin_volumes_Å3": {"Fe": 10.3, "Co": 11.3, "Pt": 18.1, "Si": 11.5}}, "ground_state": {"method": "r²SCAN", "program": "our DFT code", "energy_above_hull_meV_per_atom": 37, "magnetic_order": "ferromagnetic"}, "run_times": {"this_property": ["Our DFT code, r²SCAN single point with Bader charges (8 atoms, 864 k-points, spin-polarised): 3.4 min on 4 vCPUs (Intel Xeon)."]}}